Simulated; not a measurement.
{"formula": "SrMg2WN4", "space_group": "Pmn2_1", "property": "elastic stiffness", "method": {"name": "r²SCAN, from the stresses under strains of about 1% with the atoms relaxed, at 0 K", "program": "dft", "known_error": "In our tests of r²SCAN on semiconductors and insulators without moments, the bulk modulus was typically 6% from the measured one (167 crystals), and the shear modulus 4%, mostly too high (57)."}, "notes": ["The constants are the independent ones, in Voigt's notation, with x along a and y in the plane of a and b.", "The first three moduli are a polycrystal's, as Hill's means of Reuss's and Voigt's bounds, and they give the sound speeds and the Debye temperature. The hydrostatic bulk modulus is a single crystal's, in the limit of zero pressure. The minimum conductivity is Cahill's estimate of what vibrations alone would carry in the same solid fully disordered, at high temperature, and isn't the crystal's.", "An elastically stable crystal can still have unstable vibrations.", "The values leave out spin–orbit coupling.", "The remaining notes are on the crystal's structure and ground state.", "The gap in r²SCAN is typically 20 to 30% too narrow, by our tests."], "values": {"bulk_modulus_GPa": 106, "shear_modulus_GPa": 45.4, "young_modulus_GPa": 119, "poisson_ratio": 0.31, "elastically_stable": true, "elastic_constants_GPa": {"C11": 192, "C12": 110, "C13": 92.9, "C22": 128, "C23": 52.8, "C33": 177, "C44": 33.8, "C55": 66.6, "C66": 67.9}, "density_g_per_cm3": 5.31, "hydrostatic_bulk_modulus_GPa": 99.4, "bulk_modulus_bounds_GPa": [99.4, 112], "shear_modulus_bounds_GPa": [40.9, 49.8], "universal_anisotropy_index": 1.2, "bulk_over_shear_modulus": 2.33, "young_moduli_along_x_y_z_GPa": [84.0, 65.5, 132], "linear_compressibilities_along_x_y_z_per_TPa": [-0.44, 6.58, 3.91], "longitudinal_sound_speed_km_per_s": 5.59, "transverse_sound_speed_km_per_s": 2.92, "mean_sound_speed_km_per_s": 3.27, "debye_temperature_K": 397, "minimum_lattice_thermal_conductivity_W_per_m_K": 1.1}, "structure": {"cell": {"a": 7.481, "b": 5.738, "c": 5.477}, "sites": [["Sr", "2a", 0, 0.1852, 0], ["Mg", "4b", 0.2472, 0.3285, 0.4843], ["W", "2a", 0, 0.804, 0.477], ["N", "2a", 0, 0.1317, 0.5234], ["N", "2a", 0, 0.7573, 0.139], ["N", "4b", 0.2014, 0.6643, 0.6108]], "relaxed_in": "r²SCAN", "starting_structure": "a calculated one from the Alexandria database"}, "ground_state": {"method": "r²SCAN", "program": "dft", "energy_above_hull_meV_per_atom": 23, "magnetic_order": "none"}, "run_times": {"this_property": ["r²SCAN relaxation in a fixed cell for the elastic constants, 7 runs (16 atoms, 72 k-points): from 10 s to 20 s (both of those: 5 steps) on 16 vCPUs (AMD EPYC), summing to 1.9 min."]}}